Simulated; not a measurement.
{"formula": "V5Ga2Si", "space_group": "I4/mcm", "property": "altermagnetism and spin splitting", "method": {"name": "r²SCAN", "program": "dft", "known_error": "Its classing of a given order agreed with a second analysis for all 137 antiferromagnets in our tests, so it is as sure as the calculated order and structure."}, "notes": ["The remaining notes are on the crystal's structure and ground state.", "r²SCAN's large moments on V made several metals' volumes over 5% too large in our tests."], "caution": "The crystal's structure or ground state is in some doubt; see the notes after the results.", "structure": {"cell": {"a": 6.371, "c": 10.885}, "sites": [["V", "4c", 0, 0, 0], ["V", "16l", 0.1641, 0.6641, 0.1609], ["Ga", "8h", 0.3651, 0.8651, 0], ["Si", "4a", 0, 0, 0.25]], "relaxed_in": "r²SCAN", "starting_structure": "a calculated one from the Alexandria database"}, "values": {"is_altermagnet": false, "largest_spin_moment_within_a_sphere_μB": 1.52}, "ground_state": {"method": "r²SCAN", "program": "dft", "energy_above_hull_meV_per_atom": 67, "magnetic_order": "antiferromagnetic"}, "notes_on_the_results": {"notes": ["In the calculated order, spins are opposed in all of the V2–V2 pairs at 2.48 Å and in all at 2.85 Å. An element's sites are numbered as they come in the structure. The real crystal's pattern can be another.", "It isn't an altermagnet, since a translation takes one spin's atoms to the other's, which makes the two spins' bands the same at every k-point. None of the orders that were searched is one.", "The remaining notes are on the crystal's structure and ground state.", "Only some starts reach its moments, and DFT often gives such a metal moments that the real one lacks, so this one's may not be real."]}}